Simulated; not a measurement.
{"step": "cyclo[CH(SiCl2)CHCHCHCH]* → (Cp)* + SiCl2*", "abbreviations": {"Cp": "cyclopentadienyl, C5H5"}, "face": "NiSi(111)", "about": "Part of a network of reactions for the thermal atomic layer deposition of NiSi on itself. The slab was cut from the crystal at rev-vdW-DF2's lattice (a = 5.156, b = 3.364, c = 5.600 Å), and is 8.2 Å thick, with its lowest 57% of atoms held and Ni and Si outermost. In rev-vdW-DF2 it had the lowest surface energy, by only 1 to 3%, of 39 endings of 9 low-index faces that aren't polar, each in its smallest cell, at chemical potentials midway between those of the film's equilibria with its two neighbouring solids. In rev-vdW-DF2's tests of this slab with Cl, CO and an adatom, a finer k-mesh than the energies' moved an energy of adsorption by up to 0.01 eV (0.8%), a wider cell (where the site was the same) by 0.009 eV (0.7%), and more held layers by 0.03 eV (2.3%), where the percentages are of those energies' mean size.", "method": "Plane-wave PAW DFT in our DFT code. rev-vdW-DF2 made the structures and vibrations, from starts that learned potentials proposed, and r²SCAN+rVV10, optB88-vdW and RPBE are single points on those structures. optB88-vdW is close kin to rev-vdW-DF2, so their agreement shows little, and RPBE has no dispersion, so it binds large fragments too weakly. A star marks what is adsorbed. Each fragment is alone in its cell on a clean face, where a film that grows is crowded and rough. Energies are electronic, with no zero-point energy unless they say so. The slab is Ni42Si48, with its lowest 51 atoms held, in a cell of 1.16 nm² by 25 Å, with a dipole correction. Its k-mesh is 2×2 shifted for structures and 3×3 shifted for energies, which are extrapolated from a Gaussian smearing of 0.2 eV. Each energy had a search for lower electronic states. rev-vdW-DF2's also tested for a magnet, and the other methods have spin only where it found one. Wavenumbers are with the slab held still, so by the reduced mass the stretch of a bond to one of its atoms is too low, by up to about half where that atom is much the lighter. Reactants and products are each at their lowest found, and apart, from runs that aren't among those timed here. Atoms count as bonded within 1.22 times the sum of their covalent radii plus 0.1 Å, and hollows of different stacking aren't told apart.", "search": "The learned potential PET-MAD began 18 scans and 40 guesses with the bonds half made, and refined the lowest, which it also tried at 24 other places. Another learned potential climbed from 32 copies of the lowest tops. DFT tried 4 of the lowest paths, and a lower one may exist. Moves between sites and conformers are taken to be faster than the step. One calculator jumped between all these structures, which is the likely cause of any warning on its trajectory's energy.", "known_errors": ["Against 15 barriers of small molecules on Ru, Rh, Ir and NiAl, derived from measurements (three are those of functionals that match molecular beams, one of them RPBE), the mean absolute error was 0.41 eV (46% of the mean size) in rev-vdW-DF2, 0.50 (55%) in r²SCAN+rVV10, 0.35 (39%) in optB88-vdW and 0.16 (18%) in RPBE. On average rev-vdW-DF2 put the 7 from the gas 0.56 eV (77%) too low, the 5 splittings on the surface 0.29 eV (31%) too low and the 3 recombinations 0.28 eV (22%) too high. In rev-vdW-DF2, 29 differences between them of over 0.2 eV (0.87 on average) were 58% off, and 86% had the right sign. So rev-vdW-DF2 missed our pass mark (0.2 eV and 25%, with differences under 50% off and 85% right in sign). RPBE met it. Trends between faces are barely tested. No measured case had a halogen, a precursor or a large ligand, or was on Mo or a silicide.", "A random 162 steps were searched again on PET-MAD alone, about three times as hard and from another seed. In rev-vdW-DF2 its top was over 0.1 eV lower (about 14% of a typical barrier) in 24, and that much higher in 11. Only 10 of the lower ones were converged saddles that lead to the products, and those were at most 0.5 eV lower.", "As a test of the program alone, VASP made r²SCAN+rVV10 single points on the same structures for 1099 steps of smaller fragments without spin. Its barriers differed from our DFT code's by a mean 0.004 eV (0.6% of their mean size), and by at most 0.03."], "outcome": "The top is a saddle that was converged on DFT's forces, with a negative curvature along its mode. DFT relaxations from its two sides gave the structures before and after it. Those could stop at 0.05 eV/Å, so either may be a shelf and no true minimum.", "top_above_the_reactants_eV": {"rev-vdW-DF2": 0.56, "r²SCAN+rVV10": 0.64, "optB88-vdW": 0.44, "RPBE": 0.43, "range": "0.21 eV, 41% of their mean size (0.20 eV without RPBE)"}, "reaction_energy_eV": {"rev-vdW-DF2": -0.2, "r²SCAN+rVV10": -0.24, "optB88-vdW": -0.3, "RPBE": -0.5, "range": "0.30 eV, 97% of their mean size (0.10 eV without RPBE)", "signs": "agree"}, "rates": {"about": "By transition-state theory, at kT/h over the highest in free energy of the top and the two sides, with no tunnelling, diffusion or count of equivalent paths. Where two fragments meet, a constant is per site, and is to be multiplied by both coverages. The adsorbate's atoms vibrate harmonically on a rigid slab, with imaginary modes and those under 50 cm⁻¹ raised to that, which understates the entropy of what is loosely bound.", "°C": [200, 300, 400], "forward": {"rev-vdW-DF2_zero_point_change_to_the_top_eV": 0.01, "rev-vdW-DF2_prefactor_over_the_top_at_300_°C_per_s": "1.2e+13", "log10_rate_constant_per_s": {"rev-vdW-DF2": [6.9, 8.0, 8.8], "r²SCAN+rVV10": [6.1, 7.4, 8.3], "optB88-vdW": [8.3, 9.2, 9.8], "RPBE": [8.4, 9.2, 9.8], "range": [2.3, 1.8, 1.5], "range_without_RPBE": [2.2, 1.8, 1.5]}}, "backward": {"rev-vdW-DF2_zero_point_change_to_the_top_eV": 0.0, "rev-vdW-DF2_prefactor_over_the_top_at_300_°C_per_s": "2.9e+12", "log10_rate_constant_per_s": {"rev-vdW-DF2": [4.3, 5.7, 6.7], "r²SCAN+rVV10": [3.1, 4.7, 5.9], "optB88-vdW": [4.6, 6.0, 6.9], "RPBE": [2.6, 4.3, 5.5], "range": [2.0, 1.7, 1.4], "range_without_RPBE": [1.5, 1.3, 1.0]}}}, "in_rev-vdW-DF2": {"apart": {"cyclo[CH(SiCl2)CHCHCHCH]*": "Si to 1 Ni and 1 Si; Cl to 1 Si; C to 1 Ni; C to 1 Si (×3)", "(Cp)*": "C to 1 Si (×3)", "SiCl2*": "Si to 2 Si"}, "along_the_path": {"before": {"eV_against_the_top_on_the_structures_mesh": -0.33, "parting_Si2–C4_Å": 1.92, "bonded": "Si to 1 Ni; C to 1 Si (×2)"}, "top": {"eV_against_the_top_on_the_structures_mesh": 0.0, "parting_Si2–C4_Å": 2.6, "bonded": "Si to 1 Ni and 1 Si; C to 1 Si (×3)"}, "after": {"eV_against_the_top_on_the_structures_mesh": -0.06, "parting_Si2–C4_Å": 3.13, "bonded": "Si to 1 Ni and 1 Si; C to 1 Si (×3)"}}, "at_the_top": {"bonds_to_the_slab_Å": {"Si2–Ni(s)": [2.16], "Si2–Si(s)": [2.83], "C8–Si(s)": [2.01], "C10–Si(s)": [1.92], "C12–Si(s)": [1.98]}, "own_bonds_Å": {"Cl1–Si2": 2.1, "Si2–Cl3": 2.1, "C4–C6": 1.37, "C6–C8": 1.48, "C8–C10": 1.55, "C4–C12": 1.5, "C10–C12": 1.56}, "bader_charge_e": -1.5, "bader_charges_e": {"Cl1": -0.73, "Si2": 1.56, "Cl3": -0.73, "C4": -0.11, "C6": -0.05, "C8": -0.53, "C10": -0.59, "C12": -0.55}, "work_function_eV": {"clean": 4.92, "with_it": 4.43}, "d_band_centre_of_the_bonded_atoms_when_clean_eV": -2.02, "largest_move_of_a_slab_atom_Å": 0.39, "wavenumbers_cm-1": "21i 52 62 95 122 126 166 215 225 240 308 340 404 468 501 600 642 723 766 795 873 876 939 964 980 1011 1022 1082 1099 1155 1211 1222 1305 1487 2895 2972 2983 3098 3122", "structure_Å": "Cl1 0.00 0.00 3.04; Si2 -0.13 1.70 1.80; Cl3 1.33 2.94 2.67; C4 -2.04 3.12 2.85; H5 -1.34 3.42 3.63; C6 -2.67 1.91 2.78; H7 -2.50 1.06 3.44; C8 -3.65 1.89 1.67; H9 -4.54 1.28 1.88; C10 -3.94 3.40 1.47; H11 -4.69 3.74 2.21; C12 -2.57 4.06 1.81; H13 -2.67 5.10 2.17; Si(s) 0.62 0.01 -0.35; Ni(s) -0.76 1.92 -0.25; Si(s) -2.94 1.27 -0.11; Si(s) -4.69 3.72 -0.27; Si(s) -1.58 4.18 0.10"}}, "run_times": ["a search for a fragment's poses with the learned potential PET-MAD (103 atoms): 976 s on 16 vCPUs (AMD EPYC).", "a search for a step's saddles with the learned potential PET-MAD (103 atoms): 2,458 s on 16 vCPUs (AMD EPYC).", "rev-vdW-DF2 search for a saddle and its ends in our DFT code, with the learned potential PET-MAD choosing the steps, 2 runs (103 atoms): 559 to 1,190 s each on 16 vCPUs (AMD EPYC).", "rev-vdW-DF2 relaxation of a slab in our DFT code (90 atoms): 40 s on 16 vCPUs (AMD EPYC).", "rev-vdW-DF2 single point on a slab in our DFT code, with a search for lower electronic states, 3 runs (90 to 103 atoms): 27 to 431 s each on 16 vCPUs (AMD EPYC).", "r²SCAN+rVV10 single point on a slab in our DFT code, with a search for lower electronic states, 2 runs (90 to 103 atoms): 126 to 215 s each on 16 vCPUs (AMD EPYC).", "optB88-vdW single point on a slab in our DFT code, with a search for lower electronic states, 2 runs (90 to 103 atoms): 44 to 87 s each on 16 vCPUs (AMD EPYC).", "RPBE single point on a slab in our DFT code, with a search for lower electronic states, 2 runs (90 to 103 atoms): 29 to 69 s each on 16 vCPUs (AMD EPYC).", "searches for saddles and their ends with a learned potential, and not DFT (103 atoms): 22 s on one shared H100.", "rev-vdW-DF2 force constants of an adsorbate by finite differences in our DFT code, 3 runs (103 atoms): 451 to 638 s each on 16 vCPUs (AMD EPYC)."]}